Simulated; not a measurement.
{"formula": "RbSbO(OH)4", "space_group": "P-1", "property": "refractive index and optical absorption", "method": {"name": "r²SCAN by independent particles, moved to HSE06's gap, without excitons, local fields, phonons or spin–orbit coupling", "program": "dft", "known_error": "In our tests on 54 crystals with direct gaps over 1.2 eV, it missed the refractive index measured below the gap by 3% on average, while Abbe numbers were about a quarter too high, and absorption near the edge was often only half the measured."}, "notes": ["If p, d or f levels of Sb form a band edge, spin–orbit coupling mixes them, which can brighten a weak or forbidden transition, though not one that parity forbids, and can shrink the spread between polarisations.", "The remaining notes are on the crystal's structure and ground state.", "The gap in r²SCAN is typically 20 to 30% too narrow, by our tests."], "structure": {"cell": {"a": 6.266, "b": 6.4, "c": 7.376, "alpha": 93.31, "beta": 108.87, "gamma": 112.21}, "sites": [["Rb", "2i", 0.1762, 0.0269, 0.2841], ["Sb", "2i", 0.4651, 0.6447, 0.1489], ["O", "2i", 0.2217, 0.5769, 0.2788], ["O", "2i", 0.2431, 0.7418, 0.9459], ["O", "2i", 0.3053, 0.3227, 0.993], ["O", "2i", 0.3211, 0.4416, 0.6258], ["O", "2i", 0.3498, 0.034, 0.7058], ["H", "2i", 0.0759, 0.6171, 0.8761], ["H", "2i", 0.2425, 0.5178, 0.6812], ["H", "2i", 0.278, 0.5309, 0.4045], ["H", "2i", 0.3252, 0.9295, 0.7978]], "relaxed_in": "r²SCAN", "starting_structure": "a guess, made by putting other elements into another crystal's structure, and relaxing or resizing it with learned potentials"}, "values": {"refractive_index_at_long_wavelengths": 1.61, "electronic_permittivity": 2.6, "refractive_index_at_589_nm": 1.63, "refractive_index_at_589_nm_by_polarisation": {"nearly perpendicular to the bc plane": 1.62, "at 8° from b": 1.63, "at 5° from c": 1.64}, "birefringence_at_long_wavelengths": 0.024, "birefringence_at_589_nm": 0.025, "abbe_number": 58, "onset_of_direct_absorption_at_1_per_μm_eV": 5.78, "onset_above_band_gap_eV": 0.37, "onset_of_direct_absorption_at_10_per_μm_eV": 6.47, "direct_absorption_at_589_nm_per_μm": 0, "efficiency_of_an_ideal_solar_cell_0.5_μm_thick_by_direct_absorption_percent": 0.0}, "ground_state": {"method": "r²SCAN", "program": "dft", "energy_above_hull_meV_per_atom": 0, "magnetic_order": "none"}, "notes_on_the_results": {"notes": ["Every transition is moved up by 1.16 eV, which makes the least direct gap 5.43 eV, as in HSE06. The band gap in HSE06 is 5.41 eV, and without phonons nothing is absorbed between the two.", "The transition across r²SCAN's least direct gap, at Γ, is weak: its Kane energy 2|p|²/m is 0.18 eV, as a mean over polarisations. That is summed over the 2 transitions within about 0.03 eV of the lowest. The first transition at that point whose mean Kane energy is 1 eV or more lies 0.61 eV higher.", "Direct absorption that is under 1 per μm, but can still matter in a thick piece, begins at the least direct gap of 5.43 eV.", "Some polarisation reaches 1 per μm at 5.63 eV, and at 6.08 eV all of them do, a spread of 0.45 eV. The first polarisation lies at 35° from a and the last at 40° from c, 70° apart.", "Up to 12 eV, the mean ε₂, smoothed by 0.1 eV, has peaks of 1.2 at 7.4 eV and 3.0 at 11.0 eV.", "The onsets share the error of HSE06's gap. In our tests on crystals other than halides to which it gave 4 to 6 eV, HSE06 missed 14 measured band gaps by 0.4 eV on average, nearly always too narrow, and 28 edges of absorption by as much, either way."]}, "run_times": {"this_property": ["HSE06 single point with band energies (22 atoms, 3×3×3 k-mesh, bands at 9 k-points): 12 s on 16 vCPUs (AMD EPYC).", "r²SCAN single point with independent-particle optics (22 atoms, 80 k-points, 117 bands, k·p interpolation between the k-points): 15 s on 16 vCPUs (AMD EPYC).", "r²SCAN single point with independent-particle optics (22 atoms, 80 k-points, 1 k-point for the optics, 36 empty bands): 13 s on 16 vCPUs (Intel Xeon).", "Together these used 11 vCPU-minutes."]}}